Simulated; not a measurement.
{"subject": "Segregation of S in place of Co to the coincidence interface of Si-terminated CoSi2(111) with two sheets of graphene", "series": ["Guests in place of Co at the coincidence interface of Si-terminated CoSi2(111) with two sheets of graphene, in which the guest changes", "S in place of Co at the interfaces of CoSi2 (fluorite), in which the other material or the faces that meet changes"], "method": "Plane-wave PAW r²SCAN+rVV10, at a cutoff of 510 eV, with no spin–orbit coupling, zero-point energy or entropy. The periodic cell has 192 sites and one guest for every 1.10 nm² of the interface, 11.3 Å from its images. Its size is fixed, and its second interface, whose atoms are held, is 13.9 Å away across the CoSi2. The learned potential PET-MAD proposed forms at the interface from 14 starts. r²SCAN+rVV10 relaxed 1 of those forms, mostly the likeliest to be lowest. The perfect crystal, in a cell of 96 sites, was searched likewise. Throughout, the perfect crystal included, the guest replaces one Co atom. It may prefer another sort of site, which isn't compared here. A guest beside a vacancy wasn't tried, and a large one may lie lower there. Nor was it tried on the sites of the C or inside that, where it may lie lower. Relaxations ran to 0.015 eV/Å, looser than the program's default, on 4 k-points with a Gaussian smearing of 0.25 eV. Each energy is a single point on 27 k-points, at a smearing of 0.15 eV, with a search for lower electronic states, extrapolated to no smearing. In those the program solves a few k-points and interpolates to the rest, which isn't its default, and the search's trials take a coarser mesh. The other cells' meshes are about as dense. The other methods are such single points on r²SCAN+rVV10's lowest structures, scaled to their own volume of CoSi2: rev-vdW-DF2 (390 eV, lengths × 1.0081) and RPBE+D4 (390 eV, lengths × 0.994). Neighbours are an element's atoms up to 1.25 times as far as its nearest. A segregation energy is a form's energy less that of the guest's lowest form in the perfect crystal, so a negative one means that the interface binds it. The perfect crystal's lowest form was also relaxed in r²SCAN in a cell of 324 sites. That changes its lowest energy by -0.10 eV in r²SCAN, and the segregation energies count from there. r²SCAN+rVV10, rev-vdW-DF2 and RPBE+D4 take r²SCAN's change. Whether the guest would dissolve or precipitate isn't tested.", "known_errors": "In our tests on 6 cases at interfaces, twice the area moved the lowest segregation energy by 0.04 eV on average (8% of the mean size, and at most 0.11 eV), and the change in the work of separation by 0.07 eV on average (8% of the mean size, and at most 0.18 eV). Harder searches on other potentials found a form over 0.05 eV lower, in the bulk or at the interface, in none of 20 random cases, and on the faces in 4 of 20. None of those tests had a compound wire or SiO2. ", "lab_check": "Too few measurements could be compared to pass or fail our segregation energies at interfaces. Against the only one, a loosely measured enthalpy at Al's interface with Al₂O₃, r²SCAN bound the guest too weakly, by 57% of the measured size.", "clean_interface": {"method": "r²SCAN+rVV10", "surface_cells_of_wire_and_partner": [3, 7], "angle_between_their_shortest_lattice_vectors_deg": 10.9, "wire_strain_percent": 0, "partner_principal_strains_percent": [0.1, 0.1], "wire_thickness_A": 13.9, "partner_thickness_A": 6.7, "wire_atoms_in_a_full_layer": 27, "wire_atoms_added_at_the_interface": 0, "wires_outer_layers": [{"atoms": 27, "spacing_from_the_partners_first_layer_A": 4.1}], "pairs_across_the_interface": {"Co-C": {"shortest_A": 4.15}, "Si-C": {"shortest_A": 3.4}}, "a_layer_of_the_wire": "It has 3 planes, over which its values are means. The outermost plane is 3.41 Å from the partner's first layer.", "work_of_separation_J_m2": 0.4, "work_of_parting_one_layer_within_the_wire_J_m2": 3.67, "found_by": "learned potentials' searches over translations and the number of the wire's formula units, with the lowest forms relaxed in r²SCAN+rVV10. The orientation and termination were chosen, and the interface was kept sharp."}, "in_the_perfect_crystal": [{"form": "in place of Co", "r²SCAN+rVV10": {"site_without_the_guest": {"neighbours": "8 Si at a mean 2.30 Å", "Voronoi_volume_A3": 10.5}, "guest_to_neighbours_A": {"Si": [2.5, 2.5, 2.5, 2.5, 2.5, 2.5, 2.5, 2.5]}, "guest_Voronoi_volume_A3": 13.6, "largest_move_of_the_host_A": 0.21, "guest_Bader_charge_e": -1.44}}], "at_the_interface": [{"form": "in place of Co, 0.9 Å from the plane", "such_places_per_nm2": 8.2, "r²SCAN+rVV10": {"site_without_the_guest": {"neighbours": "7 Si at a mean 2.28 Å", "Voronoi_volume_A3": 12.6}, "guest_off_that_site_A": 1.43, "guest_to_neighbours_A": {"Si": [2.3, 2.3, 2.31], "C": [2.93, 2.95, 3.21, 3.25, 3.47, 3.5, 3.51, 3.51]}, "guest_Voronoi_volume_A3": 18.5, "largest_move_of_the_host_A": 0.2, "guest_Bader_charge_e": -1.29, "segregation_energy_eV": -1.7}}], "lowest_form": {"segregation_energy_eV": {"r²SCAN+rVV10": -1.7, "rev-vdW-DF2": -1.6, "RPBE+D4": -2.0}, "agreement": "The methods agree on the sign. In r²SCAN+rVV10, rev-vdW-DF2 and RPBE+D4 the interface binds the guest. They span 0.40 eV, or 20% of the largest."}, "cohesion": {"method": "The cell is parted between its two materials by 13 Å of vacuum, with a dipole correction, and relaxed. The change in the work of separation is the guest's energy on the faces less that in its lowest form at the interface (Rice and Wang's measure), so a positive one strengthens it and a negative one embrittles it. This is ideal brittle parting, with no plasticity, and it matters only as far as the guest gathers there. r²SCAN+rVV10 relaxed 2 of the potential's forms on the faces. The two materials stay joined at the cell's second interface.", "lab_check": "This sort missed its lab check, of the sign of a guest's effect on adhesion. With the guest in the lowest form that counted on either face, r²SCAN (in some cases r²SCAN+rVV10) had the right sign in 12 of 13 cases where it lowers a measured adhesion, and in 6 of 11 where it raises one (3 of 11 before we found values on oxides' faces unsound, and stopped counting them). With the guest kept on the wire's face those were 9 of 13 and 9 of 11. Most of the measurements are loose, and a bare face can be far more reactive than a real one.", "with_the_guest_on_the_face_of_the_wire": {"form": "1.1 Å beyond the outermost plane of the face of CoSi2, with one Co site left empty 1.8 Å away", "r²SCAN+rVV10": {"site_without_the_guest": {"neighbours": "7 Si at a mean 2.28 Å"}, "guest_off_that_site_A": 1.77, "guest_to_neighbours_A": {"Si": [2.35, 2.35, 2.35]}, "largest_move_of_the_host_A": 0.1, "guest_Bader_charge_e": -1.18, "change_in_work_function_eV": -0.07, "segregation_energy_eV": -2.14}, "change_in_work_of_separation_eV_per_guest": {"r²SCAN+rVV10": -0.45, "rev-vdW-DF2": -0.38, "RPBE+D4": -0.39}, "at_this_coverage": {"r²SCAN+rVV10": {"J_m2": -0.07, "percent_of_the_clean_work": -16.4}}, "agreement": "The methods agree on the sign. In r²SCAN+rVV10, rev-vdW-DF2 and RPBE+D4 it lowers the work of separation of the interface. They span 0.07 eV, or 16% of the largest."}, "with_the_guest_on_the_face_of_the_other_material": {"form": "2.2 Å beyond the outermost plane of the face of C, with one Co site left empty on the other face", "r²SCAN+rVV10": {"site_without_the_guest": {"neighbours": "7 Si at a mean 2.28 Å"}, "guest_to_neighbours_A": {"C": [1.91, 1.92]}, "largest_move_of_the_host_A": 0.45, "guest_Bader_charge_e": -0.11, "change_in_work_function_eV": 0.33, "segregation_energy_eV": 2.35}, "change_in_work_of_separation_eV_per_guest": {"r²SCAN+rVV10": 4.04, "rev-vdW-DF2": 3.78, "RPBE+D4": 4.46}, "at_this_coverage": {"r²SCAN+rVV10": {"J_m2": 0.59, "percent_of_the_clean_work": 147.4}}, "agreement": "The methods agree on the sign. In r²SCAN+rVV10, rev-vdW-DF2 and RPBE+D4 it raises the work of this parting, which isn't the easiest. They span 0.68 eV, or 15% of the largest."}}, "structure": {"about": "The lowest form at the interface, relaxed in r²SCAN+rVV10, in Å, from the guest outwards. The interface is normal to z.", "cell": [[5.63, 9.751, 0.0], [-11.259, 0.0, 0.0], [0.0, 0.0, 20.642]], "atoms": "S 0.00 0.00 0.00; Si 1.88 -1.08 -0.77; Si -1.89 -1.08 -0.76; Si 0.00 2.18 -0.76; C 0.75 -0.15 2.83; C -0.32 0.78 2.83; Si 0.00 -2.20 -2.29; Si -1.91 1.11 -2.29; Si 1.91 1.11 -2.30; C 0.48 -1.54 2.78; C -1.66 0.32 2.77; C 2.09 0.31 2.76; C -0.86 -2.01 2.73; C -0.06 2.17 2.75; C -1.93 -1.08 2.73; Si 0.00 0.01 -3.71; Co 1.84 -3.19 -1.46; Co -1.84 -3.19 -1.46; Co -3.68 0.01 -1.46; Co 3.69 0.01 -1.46; Co 1.84 3.20 -1.46; Co -1.84 3.20 -1.45; C 2.36 1.71 2.71; C 1.55 -2.47 2.71; C 1.29 2.64 2.71; C -2.74 1.24 2.71; C 3.16 -0.61 2.70; C -1.13 3.10 2.70; C 2.89 -2.01 2.69; Si 0.00 -4.36 -0.81; Si 3.78 2.19 -0.81; Si -3.78 2.19 -0.81; C -1.13 -3.40 2.68; C -3.27 -1.54 2.67; C -2.47 2.64 2.68; C 1.29 -3.86 2.67; Si -3.78 -2.18 -2.23; Si 3.78 -2.18 -2.23; Si 0.00 4.38 -2.23; C -4.08 0.78 2.67; Co 0.00 -2.15 -4.53; Co -1.87 1.09 -4.53; Co 1.87 1.09 -4.54; C 3.70 2.17 2.65; C 1.55 4.03 2.66; C -0.06 -4.33 2.66; C -4.34 -0.61 2.66; C 4.50 -0.15 2.66; C -0.86 4.49 2.65; C -2.47 -3.86 2.65; C -3.54 -2.93 2.65; Si -1.88 -3.25 -3.76; Si 1.88 -3.25 -3.76; Si -3.77 0.01 -3.76; Si 3.77 0.01 -3.76; Si -1.88 3.27 -3.76; Si 1.88 3.27 -3.76; C 4.77 1.24 2.65; C -3.54 3.57 2.65; Si -1.88 -1.07 -5.27; Si 1.88 -1.07 -5.27; Si 0.00 2.18 -5.27; Si -3.73 -4.34 -0.82; Si -5.63 -1.05 -0.82; C 3.97 3.57 2.64; C 2.36 -4.79 2.64; C 2.89 4.49 2.64; C -0.53 -0.59 5.97; C -0.26 0.80 5.97; Si 5.63 1.07 -2.20; Si 3.73 4.35 -2.20; C 0.54 -1.52 5.98; C 1.08 1.26 5.97; Co -3.75 -2.15 -4.52; Co 3.75 -2.15 -4.52; Co 0.00 4.34 -4.52; C -1.87 -1.06 5.97; C -1.33 1.73 5.97; C 1.88 -1.06 5.98; C 2.15 0.33 5.98; C -5.68 -1.08 2.65; C -4.88 -3.40 2.64; C 0.28 -2.92 5.97; C -2.94 -0.13 5.97; Co -5.63 -3.24 -1.47; Co 5.63 3.26 -1.45; C -2.67 1.26 5.98; C 1.35 2.66 5.97; Si 0.00 -4.32 -5.25; C -2.14 -2.45 5.97; Si -3.75 2.18 -5.25; Si 3.75 2.18 -5.25; C -1.06 3.12 5.97; C 6.11 1.71 2.64; C -1.06 -3.38 5.97; C 2.96 -1.99 5.98; C -5.95 -2.47 2.64; C 3.49 0.80 5.97; C 0.28 3.58 5.97; Si 0.01 -2.14 -6.82; Si -1.87 1.10 -6.83; C 5.31 4.03 2.64; Si 1.88 1.10 -6.83; C 1.35 -3.84 5.97; C 2.69 3.12 5.97; Co 5.63 1.09 -4.51; Co 3.75 4.34 -4.51; C -4.28 -0.59 5.97; C 2.69 -3.38 5.97; C -3.74 2.19 5.98; C 3.76 2.19 5.97; Si -5.63 -3.24 -3.75; C -3.48 -2.92 5.98; Si 5.63 3.26 -3.74; C 4.30 -1.52 5.97; C -5.15 -4.79 2.64; C 4.57 -0.13 5.97; C -2.13 4.05 5.97; C 6.38 3.10 2.64; C -1.33 -4.77 5.97; C -4.55 -1.99 5.97; Si -3.75 -4.32 -5.25; Si -5.63 -1.07 -5.25; C -3.48 3.58 5.98; Co -1.87 -1.06 -7.56; Co 1.88 -1.06 -7.56; Co 0.01 2.19 -7.56; C -5.35 0.33 5.97; C 2.96 4.51 5.98; Si -3.74 -2.14 -6.82; Si 3.76 -2.14 -6.82; Si 0.01 4.35 -6.82; C -3.74 -4.31 5.98; C 5.10 2.66 5.97; C -7.29 -2.93 2.65; Si 0.01 0.02 -8.33; Co 0.01 -4.31 -7.55; Co -3.74 2.19 -7.55; Co 3.76 2.19 -7.55; Si -7.53 -4.34 -0.81; C -5.89 -2.45 5.97; C 6.17 1.73 5.98; Si 5.64 1.11 -6.81; Si 3.76 4.35 -6.81; Si 7.53 4.35 -2.20; C 5.37 4.05 5.97; C -7.56 -4.33 2.64; Si -1.87 -3.23 -8.33; Si 1.89 -3.23 -8.33; Si -3.75 0.02 -8.32; Si 3.76 0.02 -8.33; Si -1.87 3.27 -8.33; Si 1.88 3.27 -8.32; C -5.08 -4.77 5.98; C -6.16 -3.84 5.97; Co -3.75 -4.31 -7.55; Co -5.62 -1.06 -7.55; Si 0.01 -2.14 9.38; Si -1.87 1.11 9.38; Si 1.88 1.10 9.38; Co 7.51 4.34 -4.51; Co 0.01 0.02 10.03; C 6.71 4.51 5.97; Si -1.87 -1.06 -9.84; Si 1.88 -1.06 -9.85; Si 0.01 2.19 -9.84; Si -7.51 -4.32 -5.25; Si -3.75 -2.14 9.38; Si 3.76 -2.14 9.38; Si 0.01 4.36 9.38; C -7.50 -4.31 5.97; Si -5.62 -3.23 -8.33; Si 5.64 3.27 -8.32; Co -1.87 -3.22 10.03; Co 1.89 -3.23 10.03; Co -3.74 0.02 10.03; Co 3.76 0.03 10.03; Co -1.87 3.28 10.03; Co 1.89 3.27 10.03; Si 0.01 -4.31 -9.84; Si -3.74 2.19 -9.85; Si 3.76 2.19 -9.84; Si 5.64 1.11 9.38; Si 3.76 4.36 9.38; Si 7.51 4.35 -6.81; Si -3.74 -4.31 -9.85; Si -5.62 -1.06 -9.84; Co -7.50 -4.31 -7.55; Co -5.62 -3.23 10.03; Co 5.64 3.28 10.03; Si 7.51 4.36 9.38; Si -7.50 -4.31 -9.84"}, "run_times": ["r²SCAN+rVV10 stresses of the perfect crystal, for its lattice, in the DFT code (3 atoms): 8 s on 16 vCPUs (AMD EPYC).", "relaxations with the learned potential PET-MAD, which propose the guest's sites, 3 runs (96 to 192 atoms): 109 to 303 s each on 16 vCPUs (AMD EPYC, Intel Xeon).", "r²SCAN+rVV10 relaxation, 9 runs (96 to 192 atoms): 94 to 3,690 s each on 8 vCPUs (AMD EPYC, Intel Xeon).", "r²SCAN+rVV10 single point, with a search for lower electronic states, in the DFT code, 2 runs (96 atoms): 568 to 682 s each on 8 vCPUs (AMD EPYC, Intel Xeon).", "rev-vdW-DF2 stresses of the perfect crystal, for its lattice, in the DFT code (3 atoms): 11 s on 16 vCPUs (AMD EPYC).", "rev-vdW-DF2 single point, with a search for lower electronic states, in the DFT code, 2 runs (96 atoms): 304 to 727 s each on 8 vCPUs (AMD EPYC, Intel Xeon).", "RPBE+D4 stresses of the perfect crystal, for its lattice, in the DFT code (3 atoms): 8 s on 16 vCPUs (AMD EPYC).", "RPBE+D4 single point, with a search for lower electronic states, in the DFT code, 2 runs (96 atoms): 183 to 206 s each on 8 vCPUs (AMD EPYC).", "r²SCAN+rVV10 single point, with a search for lower electronic states, in the DFT code, 4 runs (192 atoms): 559 to 932 s each on 16 vCPUs (AMD EPYC, Intel Xeon).", "rev-vdW-DF2 single point, with a search for lower electronic states, in the DFT code, 3 runs (192 atoms): 379 to 680 s each on 16 vCPUs (AMD EPYC, Intel Xeon).", "rev-vdW-DF2 single point, with a search for lower electronic states, in the DFT code, 2 runs (192 atoms): 21 to 27 s each on one H200.", "RPBE+D4 single point, with a search for lower electronic states, in the DFT code, 3 runs (192 atoms): 300 to 766 s each on 16 vCPUs (AMD EPYC, Intel Xeon).", "RPBE+D4 single point, with a search for lower electronic states, in the DFT code, 2 runs (192 atoms): 22 to 26 s each on one H200.", "r²SCAN+rVV10 single point, with a search for lower electronic states, in the DFT code (192 atoms): 79 s on one H200.", "r²SCAN relaxation (96 atoms): 109 s on 8 vCPUs (Intel Xeon).", "r²SCAN single point, with a search for lower electronic states, in the DFT code, 2 runs (96 atoms): 340 to 437 s each on 8 vCPUs (AMD EPYC).", "r²SCAN relaxation (324 atoms): 15 s on one H100.", "r²SCAN single point, with a search for lower electronic states, in the DFT code, 2 runs (324 atoms): 81 to 87 s each on one H100."]}